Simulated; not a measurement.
{"formula": "Ag2O(SO4)", "space_group": "C2/m", "property": "effective masses", "method": {"name": "r²SCAN without spin–orbit coupling or phonons, as the bare bands' conductivity masses, averaged over each edge's carriers at 300 K", "program": "The DFT code and BoltzTraP2 26.3.1", "known_error": "Our tests don't cover masses that fail their checks, or that are from a gap under 0.1 eV."}, "notes": ["Carrier masses, by BoltzTraP2 on the DFT code's bands in r²SCAN without spin–orbit coupling, whose gap is 0.06 eV. They are averaged over the carriers in all of a band edge's valleys at 300 K, with one relaxation time. Below, k is in the reciprocal axes of the conventional cell. The figures in these notes are only a guide, and aren't given as values."], "caution": "Some of these results are doubtful; see the notes after them.", "values": {"electron_mass_mₑ": null, "hole_mass_mₑ": null}, "structure": {"cell": {"a": 10.129, "b": 6.877, "c": 7.872, "beta": 121.15}, "sites": [["Ag", "4e", 0.25, 0.25, 0], ["Ag", "4i", 0.0937, 0, 0.2502], ["S", "4i", 0.4276, 0, 0.702], ["O", "4i", 0.1428, 0, 0.9879], ["O", "4i", 0.3382, 0, 0.7987], ["O", "4i", 0.3315, 0, 0.4847], ["O", "8j", 0.0285, 0.3211, 0.7579]], "relaxed_in": "r²SCAN", "starting_structure": "a calculated one from the Open Quantum Materials Database"}, "ground_state": {"method": "r²SCAN", "program": "dft", "energy_above_hull_meV_per_atom": 89, "magnetic_order": "none"}, "notes_on_the_results": {"notes": ["Electrons, whose edge lies at a point near k = (0.19, 0, −0.19): 0.66 mₑ normal to the bc plane, 4.96 along b and 5.70 along c, with a harmonic mean of 1.59. Their density-of-states mass, with all bands and valleys, is 3.44 mₑ. At the edge's own wavevector, the next band lies 0.75 eV higher. Among the states within 0.1 eV of the edge, that vertical distance falls to about 0.29 eV.", "Holes, whose edge lies at a point near k = (0.25, 0.05, −0.17): 0.69 mₑ at 11° from the normal to the bc plane, 3.04 at 11° from c and 6.65 along b, with a harmonic mean of 1.55. Their density-of-states mass, with all bands and valleys, is 3.53 mₑ. At the edge's own wavevector, the next band lies 0.73 eV lower. Among the states within 0.1 eV of the edge, that vertical distance falls to about 0.33 eV.", "With a gap under 0.1 eV the masses are unsure, since a slight error in the levels could close it, or change a light mass greatly.", "The remaining notes are on the crystal's structure and ground state.", "In r²SCAN, a gap as narrow as this crystal's is often half the real one, or less."]}, "run_times": {"this_property": ["r²SCAN single point with band energies, 7 runs (16 atoms, 192 k-points): from 8 s (bands at 2 k-points) to 24 s (bands at 263 k-points) on 16 vCPUs (AMD EPYC), summing to 1.9 min.", "BoltzTraP2, band interpolation and Boltzmann transport (16 atoms, 4 bands, 700 irreducible k-points): 35 s on 4 vCPUs (AMD EPYC).", "Together these used 32 vCPU-minutes."]}}